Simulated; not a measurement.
{"title": "A matched pair for the selective deposition of SiGe or Ge: GeCl₄, with no inhibitor, on bare Si and on SiOCH", "precursor": "GeCl₄ [germanium tetrachloride]", "series": ["Selective deposition: each precursor, with no inhibitor, on two surfaces. The first is bare Si(100), with buckled dimers (p(2×2)), and the second is methylated amorphous SiO₂ (a model of SiOCH), with 2.8 Si–CH₃ and 1.4 OH per nm²", "Selective deposition: GeCl₄ [germanium tetrachloride], with no inhibitor, on two surfaces. The first is bare Si(100), with buckled dimers (p(2×2)), and the second is each member in turn"], "method": "Plane-wave PAW DFT, on periodic slabs. Learned potentials quenched any glass and proposed the poses and paths, and r²SCAN+rVV10 refined the lowest, so it gives the structures, bond lengths and charges. The other functionals' energies are single points on those structures, with hybrids only where the slab has a gap. A lower pose or path may exist, and only a few sorts of first reaction were searched.", "known_errors": "Such calculations failed our test of whether they predict a measured selectivity. A kinetic rule, which we fixed beforehand, turned their energies into a call of growth on one surface, on the other, or with no selectivity. It was right for 22 of 50 published cases (44%), where always saying “no selectivity” is right for 25. Of the 25 selective cases it got 6 and had 3 backwards, and it called 9 of the other 25 selective. Where all the functionals agreed it was right for 19 of 38. On 24 further cases it got 11, as does that same guess. This tests the slabs, the energies and that rule together, and says nothing of any one energy's accuracy. The simpler comparisons of rates that are given here weren't tested themselves, and neither they nor the methods' agreement should be read as a forecast of whether or where a film grows. Each surface is one small, ideal patch, which is taken to stay as it is. A rate is that of the most reactive site that was found, however scarce, so a face with few such sites can seem as reactive as one with many. Steps, grain boundaries, dirt, later reactions, the precursor's decomposition in the gas and the growth of nuclei are left out, so a ratio of first steps' rates isn't a film's selectivity. This method's transition states missed our check against measurements: r²SCAN+rVV10 put 18 of 19, mostly of small molecules on silicon and metals, lower against the gas than experiments do, and was off by 0.38 eV on average (76% of their mean size, or 3.7 decades in a rate at 250 °C), and rev-vdW-DF2 by 0.30 eV (59%). A second check judged r²SCAN+rVV10's mean errors by pass marks that we fixed beforehand. Its measurements are mostly of small molecules, and its desorptions mostly of weakly bound ones, near 200 K. The 55 free-energy barriers to desorption from metals were 22% off, mostly too high, which passes, but is no better than guessing one value for all (rev-vdW-DF2 was 30% off, mostly too low, and misses). Without Au and Ag r²SCAN+rVV10's error is 32%, which would miss. The 31 on bare oxides and graphite were 18% off, which passes (rev-vdW-DF2 was 29% off, and misses). The 20 prefactors of desorption were 1.5 decades off, mostly too high, which only just passes, but is no better than guessing one value for all. The 16 free-energy barriers to a first reaction on metals were 26% off, mostly too low, which misses (rev-vdW-DF2 was 26% off, mostly too low, and misses). The 14 free-energy barriers to a layer's decomposition on metals were 51% off, mostly too high, which misses, and is no better than guessing one value for all (rev-vdW-DF2 was 50% off, and misses). The worst was four times too high, in a perfect layer that left its fragments no free site, and 3 more layers gave no value. The 10 chances that a precursor reacts at a collision were 4.2 decades off, too high in 8, which misses, and is no better than guessing one value for all (rev-vdW-DF2 was 4.0 decades off, too high in 8, and misses). About half of those references are our estimates from the dose that saturates a face, whereas the calculation is for its best site. The 12 chances that H₂ or CH₄ reacts at a collision with a metal were 1.6 decades off, too high in 12, which passes (rev-vdW-DF2 was 1.0 decades off, too high in 10, and passes). The 43 full layers' densities were 27% off, which misses. On metals the outcome was right for 42 of 43 molecules that react on heating, and 18 of 27 that leave whole, which misses. Another 5 of its slowest cases hadn't ended. No rate was checked for a precursor of Mo, Ru or Hf, on a native oxide, or for any precursor on a layer. The SiOCH slab may not be in its lowest form. ", "definitions": "Energies are electronic ones, in eV, with no zero-point term. A binding energy, a top and a reaction energy count from the surface and the molecule apart, and are negative where they lie lower. A reaction's top is its highest saddle, or what stands in for one, and its products may lie higher still. Its barrier is that top above the whole molecule's bound state, as it's given. No barrier was searched between that state and the gas or a path's start, so the desorption barrier is taken as the binding's size. A reaction's values are those of the site where its path was followed, and its product may lie lower at another. A table of the fastest reaction's rates takes each method's own fastest at each temperature. A star marks what is bound to the surface, and ·H a molecule or ligand that has taken up a hydrogen.", "rates": {"about": "Rates are by transition-state theory, from each named method's energies on r²SCAN+rVV10's structures, with a value for each temperature. The spread is the range of the methods' logarithms. rev-vdW-DF2 and optB88-vdW are close kin, so their agreement shows little. Gases are ideal, with their translation, rigid rotation, symmetry number and spin. Calculated vibrations are r²SCAN+rVV10's harmonic ones, of the whole molecule and of the surface's light atoms that it engages. A small imaginary one counts as real, and any under 50 cm⁻¹ is raised to that. Every site is taken to cover 0.2 nm², to match the calculated one, to ignore its neighbours and to trap each molecule that strikes it while it's empty. Desorption follows from that by detailed balance. “At once” marks a constant over kT/h, about 10¹³ s⁻¹, where this theory fails and no spread is given. A reaction's rate is how fast an unreacted site is converted for good, if that were its only reaction. A product can fall back until its by-product leaves, or until a further step uses it up, which is assumed to take a second. Only the time that a site spends unreacted is counted, so a rate can exceed that step's. The rate includes the wait for a molecule, so it can't exceed the collisions, and methods that all reach that limit may still differ on the barrier. Tunnelling, other conformers and a weakly bound molecule's free gliding are left out, so the spread isn't the whole error. These are single steps on an ideal face, and not rates of growth.", "celsius": [400, 500, 600], "pressures_Pa": {"precursor": 10}}, "surfaces": {"bare Si": {"is": "bare Si(100), with buckled dimers (p(2×2))", "note": "The p(2×2) buckling stands in for the real face's closely related c(4×2).", "slab's_band_edges_from_the_vacuum_eV": {"r²SCAN+rVV10": {"highest_filled": -5.35, "lowest_empty": -4.9}, "HSE06-D3(BJ)": {"highest_filled": -5.51, "lowest_empty": -4.7}}}, "SiOCH": {"is": "methylated amorphous SiO₂ (a model of SiOCH), with 2.8 Si–CH₃ and 1.4 OH per nm²", "note": "This is one patch of 1.5 nm² of one glass, whose sites differ from each other and from other patches'. It has strained small rings, and hollows about 5 Å deep. Its methyls are all on top, where a real low-k film also has them inside, and often pores.", "slab's_band_edges_from_the_vacuum_eV": {"r²SCAN+rVV10": {"highest_filled": -7.73, "lowest_empty": -1.43}, "HSE06-D3(BJ)": {"highest_filled": -8.57, "lowest_empty": -1.24}}}}, "precursor_on_the_clean_surfaces": {"bare Si": {"cell": "1.18 nm², 72 atoms before the gas, 2×2 k-points and 510 eV", "doubts": ["Scissions were searched for within a row of dimers. One across the trough between two rows is given only if a pose fell that way, and its top might be lower, as one molecule's was by 0.25 eV.", "Some of these results are doubtful; see the notes after them."], "whole_molecule": {"held_by": "no bond or hydrogen bond, going by distances", "shortest_distances_Å": {"its Cl to the face's Si": 3.1}, "binding_energy_eV": {"r²SCAN+rVV10": -0.45, "rev-vdW-DF2": -0.46, "optB88-vdW": -0.59, "HSE06-D3(BJ)": -0.65, "spread": "0.20 eV (44%)"}, "vibrations": "calculated", "desorption": {"log10_rate_constant_per_second": {"r²SCAN+rVV10": [13.1, "at once", "at once"], "rev-vdW-DF2": [13.0, "at once", "at once"], "optB88-vdW": [12.1, 12.5, 12.8], "HSE06-D3(BJ)": [11.6, 12.1, 12.5], "spread": [1.5, null, null]}}}, "fastest_reaction_by_r²SCAN+rVV10_at_500_C": {"equation": "GeCl₄ → GeCl₃* + Cl*", "doubts": ["Some of these results are doubtful; see the notes after them."], "sort": "scission of its Ge–Cl bond", "lengths_at_its_top_Å": {"Ge–Cl, parting": 2.23, "Ge–Si, forming": 3.54, "Cl–Si, forming": 2.45}, "barrier_eV": {"r²SCAN+rVV10": 0.09, "rev-vdW-DF2": 0.09, "optB88-vdW": 0.11, "HSE06-D3(BJ)": 0.12, "spread": "0.03 eV"}, "top_eV": {"r²SCAN+rVV10": -0.36, "rev-vdW-DF2": -0.38, "optB88-vdW": -0.48, "HSE06-D3(BJ)": -0.53, "spread": "0.17 eV (47%)"}, "reaction_energy_eV": {"r²SCAN+rVV10": -3.24, "rev-vdW-DF2": -3.09, "optB88-vdW": -3.28, "HSE06-D3(BJ)": -3.44, "spread": "0.35 eV (11%)"}, "vibrations": "calculated", "log10_prefactor_per_second_at_500_C": 12.3, "notes_on_the_results": {"doubts": ["Another proposed path, which might be lower, came to nothing in DFT."]}}, "log10_rate_of_the_fastest_reaction_per_site_per_second": {"r²SCAN+rVV10": [2.7, 2.4, 2.3], "rev-vdW-DF2": [2.7, 2.5, 2.3], "optB88-vdW": [3.5, 3.2, 2.9], "HSE06-D3(BJ)": [3.7, 3.4, 3.2], "spread": [1.0, 1.0, 0.9]}, "notes_on_the_results": {"doubts": ["The search for poses also met a reacted state (GeCl₄ → GeCl₂* + Cl* + Cl*) at about -4.9 eV in r²SCAN+rVV10, below the bound molecule and every product on the surface that is given. No path to it is given, so the molecule may be held more firmly than these values and rates suggest."]}}, "SiOCH": {"cell": "1.45 nm², 109 atoms before the gas, 1×1 k-points and 540 eV", "whole_molecule": {"held_by": "no bond or hydrogen bond, going by distances", "shortest_distances_Å": {"its Cl to the face's H": 2.61}, "bader_charge_of_the_bound_molecule_e": 0.02, "binding_energy_eV": {"r²SCAN+rVV10": -0.48, "rev-vdW-DF2": -0.42, "optB88-vdW": -0.63, "HSE06-D3(BJ)": -0.61, "ωB97M-V": -0.52, "spread": "0.21 eV (44%)"}, "vibrations": "calculated", "desorption": {"log10_rate_constant_per_second": {"r²SCAN+rVV10": [13.0, "at once", "at once"], "rev-vdW-DF2": ["at once", "at once", "at once"], "optB88-vdW": [11.9, 12.4, 12.7], "HSE06-D3(BJ)": [12.1, 12.5, 12.8], "ωB97M-V": [12.7, 13.1, "at once"]}}}, "fastest_reaction_by_r²SCAN+rVV10_at_500_C": {"equation": "O–H* + GeCl₄ → O–GeCl₃* + HCl", "sort": "exchange of its Cl with the face's O–H", "lengths_at_its_top_Å": {"O–H, parting": 1.11, "Ge–Cl, parting": 2.66, "H–Cl, forming": 1.66, "Ge–O, forming": 1.87}, "barrier_eV": {"r²SCAN+rVV10": 1.07, "rev-vdW-DF2": 1.05, "optB88-vdW": 1.08, "HSE06-D3(BJ)": 1.15, "ωB97M-V": 1.21, "spread": "0.16 eV (15%)"}, "top_eV": {"r²SCAN+rVV10": 0.59, "rev-vdW-DF2": 0.63, "optB88-vdW": 0.46, "HSE06-D3(BJ)": 0.54, "ωB97M-V": 0.69, "spread": "0.23 eV (39%)"}, "reaction_energy_with_the_by_product_in_the_gas_eV": {"r²SCAN+rVV10": 0.03, "rev-vdW-DF2": 0.09, "optB88-vdW": -0.03, "HSE06-D3(BJ)": -0.05, "ωB97M-V": -0.02, "spread": "0.14 eV"}, "desorption_barrier_of_the_by_product_eV": {"r²SCAN+rVV10": 0.29, "rev-vdW-DF2": 0.26, "optB88-vdW": 0.36, "HSE06-D3(BJ)": 0.31, "ωB97M-V": 0.29, "spread": "0.10 eV (34%)"}, "vibrations": "calculated", "log10_prefactor_per_second_at_500_C": 11.3}, "log10_rate_of_the_fastest_reaction_per_site_per_second": {"r²SCAN+rVV10": [-4.8, -4.2, -3.8], "rev-vdW-DF2": [-5.1, -4.5, -4.0], "optB88-vdW": [-3.8, -3.4, -3.0], "HSE06-D3(BJ)": [-4.4, -3.9, -3.5], "ωB97M-V": [-5.6, -4.9, -4.3], "spread": [1.8, 1.5, 1.3]}}}, "comparison": {"about": "These are calculated steps on ideal slabs, and no forecast of whether or where a film grows, even where the methods agree. A rule that we built on such steps called 22 of 50 published cases of selective deposition rightly (44%), where always saying “no selectivity” gets 25. What follows comes from the same states as the rates above. The precursor's uptake is how often an empty site gains it for at least a second. Where the bound molecule stays that long, every collision is assumed to count, less any that a calculated saddle before that state turns back. Otherwise it's the collisions times the chance of its likeliest reaction that leaves its central atom there. It has a range where a product can fall back or carry that atom off, or where the whole molecule, if it ignored its neighbours, would fill most sites but leaves within a second, as the further step that uses that state up takes a second or no time. Where r²SCAN+rVV10 has a by-product leave within that second, its calculated exit is the further step, and gives no range.", "log10_of_the_precursor's_uptake_on_bare Si_over_that_on_SiOCH": {"r²SCAN+rVV10": [7.5, 6.7, 6.0], "rev-vdW-DF2": [7.8, 7.0, 6.3], "optB88-vdW": [7.3, 6.5, 5.9], "HSE06-D3(BJ)": [8.1, 7.3, 6.6], "spread": [0.8, 0.8, 0.7]}, "at_500_C": "By r²SCAN+rVV10, on bare Si the precursor is taken up by reacting (GeCl₄ → GeCl₃* + Cl*), at about 10^2 s⁻¹. On bare Si that reaction may have an easier way than the one that is given, so the rate may be too low. On bare Si a reaction whose path wasn't found could be faster. On SiOCH the precursor is taken up by reacting (O–H* + GeCl₄ → O–GeCl₃* + HCl), at about 10^-4 s⁻¹. Its calculated uptake is at least tenfold faster on bare Si by all 4 methods."}, "run_times": {"about": "Measured hours of all the calculations that this pair draws on, most of which other records share. A card is a GPU.", "programs": ["dft", "dft", "PET-MAD-S 1.6.0", "simple-dftd3 1.7"], "r²SCAN+rVV10": {"core_hours": 77.31}, "rev-vdW-DF2": {"core_hours": 4.37}, "optB88-vdW": {"core_hours": 3.34}, "HSE06-D3(BJ)": {"core_hours": 16.29}, "ωB97M-V": {"core_hours": 19.93, "card_hours": 0.01}, "searches, and other runs": {"core_hours": 28.58, "card_hours": 0.05}}}